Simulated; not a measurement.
{"formula": "SrRh2GeSi", "space_group": "P4/nmm", "property": "electric field gradients and quadrupole couplings", "method": {"name": "r²SCAN", "program": "dft", "known_error": "In our tests on 74 crystals, 83 quadrupole couplings of various elements lay typically 10% from the measured ones, and within 25% four times in five, though small ones can be far off."}, "notes": ["The gradients are for atoms at rest. Vzz is the tensor's principal value of largest size. A coupling is the size of eQVzz/h, for the isotope's tabulated quadrupole moment Q (Stone, IAEA, INDC(NDS)-0833, 2021). A site's number counts its element's sites in the structure's order."], "caution": "Some of these results are doubtful; see the notes after them.", "values": {"sites": {"Sr": {"Vzz_1e21_V_per_m2": 2.39, "asymmetry": 0.0, "isotope": "87Sr", "quadrupole_coupling_size_MHz": 17.6, "highest_NQR_line_MHz": 2.94}, "Rh1": {"Vzz_1e21_V_per_m2": 3.27, "asymmetry": 0.0}, "Rh2": {"Vzz_1e21_V_per_m2": -4.29, "asymmetry": 0.0}, "Ge": {"Vzz_1e21_V_per_m2": -7.94, "asymmetry": 0.0, "Vzz_axis": "along c", "isotope": "73Ge", "quadrupole_coupling_size_MHz": 37.6, "highest_NQR_line_MHz": 6.27}, "Si": {"Vzz_1e21_V_per_m2": -2.22, "asymmetry": 0.0}}}, "structure": {"origin_choice": 2, "cell": {"a": 4.257, "c": 9.966}, "sites": [["Sr", "2c", 0.25, 0.25, 0.2504], ["Rh", "2a", 0.75, 0.25, 0], ["Rh", "2c", 0.25, 0.25, 0.6343], ["Ge", "2b", 0.75, 0.25, 0.5], ["Si", "2c", 0.25, 0.25, 0.8809]], "relaxed_in": "r²SCAN", "starting_structure": "a calculated one from the Open Quantum Materials Database"}, "ground_state": {"method": "r²SCAN", "program": "dft", "energy_above_hull_meV_per_atom": 92, "magnetic_order": "none"}, "notes_on_the_results": {"notes": ["By Löwdin's projections, Ge's p orbital along the axis of Vzz holds 1.00 electrons, and the two across it 0.84 each on average. These counts move charge from anions to cations, so they compare only between sites with like neighbours, and to about 0.03 electron. In our tests an imbalance of under 0.2 electron followed the gradient poorly.", "At Sr, Rh1, Rh2 and Si, a coarser mesh of k-points may change the gradient by up to a quarter, or by 0.04 × 10²¹ V/m² where it is small.", "The remaining notes are on the crystal's structure and ground state.", "The crystal lies 92 meV per atom above another structure of this formula, one from OQMD in space group I4mm."]}, "run_times": {"this_property": ["r²SCAN single point with electric field gradients (10 atoms, 2,250 k-points): 8 s on 16 vCPUs (AMD EPYC).", "r²SCAN single point with electric field gradients (10 atoms, 1,024 k-points): 34 s on 4 vCPUs (Intel Xeon).", "r²SCAN single point (10 atoms, 486 k-points): 36 s on 4 vCPUs (Intel Xeon).", "Together these used 6.8 vCPU-minutes."]}}